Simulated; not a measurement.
{"formula": "GdCr2Al20", "space_group": "Fd-3m", "property": "orbital make-up of the electronic states", "method": {"name": "r²SCAN, with Löwdin's projections of the states", "program": "our DFT code", "known_error": "In our tests on 61 crystals, our DFT code and VASP agreed within 0.05 eV on a centre and 1 point on a share nine times in ten, but another choice of orbitals often changes a share by 10 to 60% of itself, and typically moves a centre by 0.1 eV, or by 0.3 for an early metal's d and 0.7 for a metal's p."}, "notes": ["Our DFT code projects the states on free atoms' orbitals, made orthogonal by Löwdin's method, and our own script averages over energy, so counts and shares are approximate.", "A shell's centre is the mean energy of the middle 80% of its filled states, over all its element's atoms, and its marks are the means around their 10% and 90% points. Its count includes its share of the bonds, so a formally empty shell has one too.", "r²SCAN puts Gd's filled 4f states about 3 eV too high, and its empty ones too low.", "Energies are from the Fermi level, and states are counted down to −12 eV, or −17 for Gd 5d, Cr 3d and Al 3p. A shell may have gaps between its marks, so its centre is a mean and needn't be a level. Weight in a distant band can pull a mark far out, and the centre too.", "Densities of states are of both spins, and are converged to about 5%, except beside narrow peaks and in dips. Those at the Fermi level are averaged over about 0.1 eV, so beside a steep edge they take in its tail.", "The rest of the states lies in shells that aren't named, such as most elements' outer s, or in no orbital, as between the atoms. Most metals' empty p shells aren't projected on, so their neighbours' counts and shares take in part of that weight.", "The d shell of Gd is wide enough to take in part of the neighbours' states, so its weight in the filled states and at the Fermi level can be too high.", "These states are calculated without spin–orbit coupling, which would split Gd 4f.", "The remaining notes are on the crystal's structure and ground state.", "r²SCAN puts the magnetic metals Cr, Fe and Co too low in energy beside many of their compounds, so one that has been made can seem unstable, most of all where that element is among its competing phases.", "r²SCAN can give a metal moments that are too large, or that the real one lacks, and can choose the wrong order."], "structure": {"origin_choice": 2, "cell": {"a": 14.355}, "sites": [["Gd", "8a", 0.125, 0.125, 0.125], ["Cr", "16d", 0.5, 0.5, 0.5], ["Al", "16c", 0, 0, 0], ["Al", "48f", 0.4885, 0.125, 0.125], ["Al", "96g", 0.0584, 0.0584, 0.3264]], "relaxed_in": "r²SCAN", "starting_structure": "a measured one from the Crystallography Open Database"}, "values": {"filled_shells": {"Gd 5d": {"electrons_per_atom": 2.6, "centre_eV": -3.02, "lower_mark_eV": -6.3, "upper_mark_eV": -0.6}, "Gd 4f": {"electrons_per_atom": 7.1, "centre_eV": -5.21, "lower_mark_eV": -5.3, "upper_mark_eV": -5.1}, "Cr 3d": {"electrons_per_atom": 5.6, "centre_eV": -2.24, "lower_mark_eV": -4.6, "upper_mark_eV": -0.6}, "Al 3p": {"electrons_per_atom": 2.1, "centre_eV": -4.4, "lower_mark_eV": -8.8, "upper_mark_eV": -1.0}}, "states_at_the_fermi_level_per_eV_per_atom": 0.42, "mean_states_per_eV_per_atom_in_ranges_from_the_fermi_level": {"−1.5 to 0 eV": 0.36, "−0.3 to 0 eV": 0.37, "0 to 0.3 eV": 0.36, "0 to 1.5 eV": 0.49}, "shares_at_the_fermi_level_percent": {"Al 3p": 46, "Cr 3d": 19, "Gd 5d": 6, "Gd 4f": 1, "the rest": 29}, "states_at_the_fermi_level_per_eV_per_atom_of_its_element": {"Gd 5d": 0.53, "Gd 4f": 0.14, "Cr 3d": 0.9, "Al 3p": 0.22}}, "ground_state": {"method": "r²SCAN", "program": "our DFT code", "energy_above_hull_meV_per_atom": 3, "magnetic_order": "ferromagnetic"}, "notes_on_the_results": {"notes": ["Within 1.5 eV of the Fermi level the density of states, per eV and atom and averaged over about 0.1 eV, is highest (0.66) at the upper end of that range. Within 1.5 eV of the Fermi level it is lowest (0.25) at −1.10 eV."]}, "run_times": {"this_property": ["Our DFT code, r²SCAN single point with density of states (46 atoms, 5×5×5 k-mesh, 8×8×8 k-mesh for the density of states, spin-polarised): 11 min on 16 vCPUs (AMD EPYC)."]}}